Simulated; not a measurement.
{"formula": "Ag2ZnZr2F14", "space_group": "C2/m", "property": "electric field gradients and quadrupole couplings", "method": {"name": "r²SCAN", "program": "dft", "known_error": "In our tests on 74 crystals, none a known magnet or with a U, 83 quadrupole couplings lay typically 10% from the measured ones, but small ones can be far off, and in four salts with nearly degenerate d orbitals Fe's Mössbauer splittings were mostly 1.6 to 3 times too large."}, "notes": ["The gradients are for atoms at rest. Vzz is the tensor's principal value of largest size. A coupling is the size of eQVzz/h, for the isotope's tabulated quadrupole moment Q (Stone, IAEA, INDC(NDS)-0833, 2021). A site's number counts its element's sites in the structure's order.", "The gradients are those of the magnetic state, whose order, uneven filling of the orbitals or slight distortion can give a site a gradient or an asymmetry that the structure's symmetry forbids. Where it makes a site's atoms differ, the largest is given. An NQR line leaves out the hyperfine field of that order, which would split it.", "The remaining notes are on the crystal's structure and ground state.", "A crystal with this formula and space group has been made, but this one began from another, predicted structure, and needn't have the same arrangement of atoms.", "r²SCAN can choose the wrong magnetic order, or give one to a crystal that really has none."], "caution": "Some of these results are doubtful; see the notes after them.", "values": {"sites": {"Ag": {"Vzz_1e21_V_per_m2": -16.6, "asymmetry": 0.48}, "Zn": {"Vzz_1e21_V_per_m2": -1.58, "asymmetry": 0.78, "Vzz_axis": "at 42° to its shortest bond (to F)", "isotope": "67Zn", "quadrupole_coupling_size_MHz": 4.66, "highest_NQR_line_MHz": 1.28}, "Zr": {"Vzz_1e21_V_per_m2": 2.22, "asymmetry": 0.94, "isotope": "91Zr", "quadrupole_coupling_size_MHz": 9.43, "highest_NQR_line_MHz": 2.52}, "F1": {"Vzz_1e21_V_per_m2": 9.71, "asymmetry": 0.64}, "F2": {"Vzz_1e21_V_per_m2": 26.1, "asymmetry": 0.04}, "F3": {"Vzz_1e21_V_per_m2": 7.34, "asymmetry": 0.1}, "F4": {"Vzz_1e21_V_per_m2": 10.1, "asymmetry": 0.01}, "F5": {"Vzz_1e21_V_per_m2": 8.31, "asymmetry": 0.1}, "F6": {"Vzz_1e21_V_per_m2": 9.11, "asymmetry": 0.29}}}, "structure": {"cell": {"a": 9.022, "b": 6.643, "c": 9.157, "beta": 91}, "sites": [["Ag", "4i", 0.1915, 0, 0.3881], ["Zn", "2a", 0, 0, 0], ["Zr", "4i", 0.392, 0, 0.7947], ["F", "2b", 0, 0.5, 0], ["F", "2c", 0, 0, 0.5], ["F", "4i", 0.1926, 0, 0.8866], ["F", "4i", 0.4011, 0, 0.2872], ["F", "8j", 0.0846, 0.202, 0.1428], ["F", "8j", 0.1835, 0.32, 0.3796]], "relaxed_in": "r²SCAN", "starting_structure": "a calculated one from the Alexandria database"}, "ground_state": {"method": "r²SCAN", "program": "dft", "energy_above_hull_meV_per_atom": 7, "magnetic_order": "antiferromagnetic"}, "notes_on_the_results": {"notes": ["Where the asymmetry is near 1, Vzz's sign and axis say little.", "The remaining notes are on the crystal's structure and ground state.", "Without a U, the gap in r²SCAN of a compound with moments on an open d shell can be several times too narrow."]}, "run_times": {"this_property": ["r²SCAN single point with electric field gradients (38 atoms, 64 k-points, spin-polarised): 96 s on 16 vCPUs (AMD EPYC)."]}}